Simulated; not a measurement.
{"formula": "BaAgZn2", "space_group": "R-3m", "property": "relaxed structure and formation energy", "method": {"name": "r²SCAN", "program": "dft", "known_error": "On alloys and other crystals with few anions or none in our tests, it missed measured formation enthalpies by 0.05 eV per atom and volumes by 1.5% on average. Its competing phases and elements may have used any of our builds. Put on one zero, their energies agreed within 0.13 meV per atom in nine of ten, but about one magnetic run in fifty ended in another state."}, "notes": ["A learned potential took the relaxation's first steps, and DFT finished it. No distortion of lower symmetry was looked for, except any that an order of spins or orbitals brings, so the crystal may be unstable against one.", "The hull is built from a list of measured and predicted phases of these elements, in the same method. Most of those were relaxed by a learned potential and then loosely by DFT, which in a few left the potential's cell as it was.", "In our tests the cohesive energies of 22 transition metals missed by 0.4 eV per atom on average, and a compound carries its elements' errors in proportion.", "The states at the Fermi level are averaged over about 0.1 eV.", "The formation energy is relative to bcc Ba, fcc Ag and hcp Zn.", "Our list of phases has no other structure of this formula, so none was compared."], "values": {"formation_energy_eV_per_atom": -0.208, "energy_above_hull_meV_per_atom": 62, "cohesive_energy_eV_per_atom": 2.17, "band_gap_eV": 0.0, "states_at_fermi_level_per_eV_per_atom": 0.63, "unenhanced_sommerfeld_coefficient_mJ_per_K2_per_mol_of_atoms": 1.48, "density_g_per_cm3": 6.09, "volume_Å3_per_atom": 25.65, "magnetic_order": "none", "dimensions_of_bonding": 3, "is_polar": false, "nearest_neighbours_Å": {"Ag–Zn": 2.65, "Ba–Zn": 3.34}, "neighbours": {"Ba": "8 Zn (2 at 3.34 and 6 at 3.58 Å) and 6 Ag at 3.90 Å", "Ag": "6 Zn at 2.65 Å and 6 Ba at 3.90 Å [icosahedron]", "Zn": "3 Ag at 2.65 Å, 3 Zn at 2.76 Å and 4 Ba (1 at 3.34 and 3 at 3.58 Å)"}, "lowest_mixture_of_other_formulas": [{"formula": "BaZn5", "space_group": "Cmcm", "share_of_atoms": 0.6, "formation_energy_eV_per_atom": -0.26, "structure_is_from": "the Materials Project"}, {"formula": "BaAg2", "space_group": "P6/mmm", "share_of_atoms": 0.3, "formation_energy_eV_per_atom": -0.291, "structure_is_from": "the Materials Project"}, {"formula": "BaAg", "space_group": "Pnma", "share_of_atoms": 0.1, "formation_energy_eV_per_atom": -0.267, "structure_is_from": "the Materials Project"}], "energy_above_that_mixture_meV_per_atom": 62}, "structure": {"cell": {"a": 4.527, "c": 17.34}, "sites": [["Ba", "3a", 0, 0, 0], ["Ag", "3b", 0, 0, 0.5], ["Zn", "6c", 0, 0, 0.1924]], "relaxed_in": "r²SCAN", "before_relaxation": {"source": "a calculated one from the Alexandria database", "space_group": "R-3m", "cell": {"a": 4.591, "c": 17.342}, "sites": [["Ba", "3a", 0, 0, 0], ["Ag", "3b", 0, 0, 0.5], ["Zn", "6c", 0, 0, 0.1954]]}}, "notes_on_the_results": {"notes": ["The BaAg₂ in the mixture lies 7 meV per atom below a measured form, which is in space group Imma (COD 2009180).", "No lower state came from starting with parallel spins."]}, "run_times": {"relaxation_and_ground_state": ["The learned potential PET-MAD, first guess at the structure, which DFT may not use (4 atoms): 18 s on 4 vCPUs (AMD EPYC).", "r²SCAN single point, 4 runs (4 atoms): from 4 s (320 k-points, light settings) to 13 s (320 k-points, spin-polarised, light settings) on 4 vCPUs, summing to 30 s.", "r²SCAN relaxation (4 atoms, 448 k-points, 5 steps): 32 s on 4 vCPUs (Intel Xeon).", "r²SCAN relaxation (4 atoms, 2,646 k-points, 5 steps): 16 s on 16 vCPUs (AMD EPYC).", "r²SCAN single point with band energies (4 atoms, 500 k-points, bands at 278 k-points): 9 s on 4 vCPUs (AMD EPYC).", "Together these used 10 vCPU-minutes."]}}